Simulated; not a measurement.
{"formula": "Ti2Pt2SnSi", "space_group": "Pm", "property": "point defect", "of": {"defect": "B on Si's site", "site": ["Si", "1a", 0.2455, 0, 0.243]}, "method": {"name": "DD-RSH-CAM supercell at one k-point, with the atoms held where r²SCAN left them after a search in PBEsol, and corrected for its size", "program": "Our DFT code for the hybrid's energies, with VASP 6.6.1 for the search and the defect's orbitals, our DFT code for the band gap and the permittivities, and pydefect 0.10.1 for the correction", "known_error": "Four deep acceptors' levels were 0.4 to 1.2 eV deeper than measured. Those checks against measurement, and any on this hybrid's levels in the notes, took its energies from VASP, and weren't repeated with our DFT code's, which are used here."}, "notes": ["Only the nearest neighbours are listed, so longer bonds may be left out.", "The remaining notes are on the crystal's structure and ground state.", "In an intermetallic compound, boride, carbide or silicide of a transition metal, the gap in r²SCAN can be too wide as well as too narrow.", "With spin–orbit coupling a gap in r²SCAN is usually too narrow, so it needn't be nearer the real one than the gap without."], "caution": "Some of these results are doubtful; see the notes after them.", "structure": {"cell": {"a": 10.441, "b": 4.257, "c": 10.469, "beta": 109.44}, "sites": [["Ti", "1a", 0, 0, 0], ["Ti", "1a", 0.2426, 0, 0.7536], ["Ti", "1a", 0.4903, 0, 0.4848], ["Ti", "1a", 0.751, 0, 0.2467], ["Ti", "1b", 0.1201, 0.5, 0.3632], ["Ti", "1b", 0.3687, 0.5, 0.1199], ["Ti", "1b", 0.627, 0.5, 0.8765], ["Ti", "1b", 0.8658, 0.5, 0.6202], ["Pt", "1a", 0.239, 0, 0.9987], ["Pt", "1a", 0.4962, 0, 0.7466], ["Pt", "1a", 0.7326, 0, 0.4838], ["Pt", "1a", 0.9999, 0, 0.2391], ["Pt", "1b", 0.1178, 0.5, 0.6361], ["Pt", "1b", 0.3673, 0.5, 0.357], ["Pt", "1b", 0.635, 0.5, 0.1321], ["Pt", "1b", 0.882, 0.5, 0.8826], ["Sn", "1a", 0.4977, 0, -0.0001], ["Sn", "1a", 0.7478, 0, 0.7452], ["Sn", "1a", 0.9951, 0, 0.4955], ["Sn", "1b", 0.3669, 0.5, 0.6165], ["Si", "1a", 0.2455, 0, 0.243], ["Si", "1b", 0.1203, 0.5, 0.8757], ["Si", "1b", 0.619, 0.5, 0.3671], ["Si", "1b", 0.875, 0.5, 0.1223]], "relaxed_in": "r²SCAN", "starting_structure": "a calculated one from the Open Quantum Materials Database"}, "values": {"host_band_gap_eV": 1.22, "stable_charges": [1, 0, -1], "transition_levels": [{"charges": "+1/0", "above_valence_band_eV": 0.03, "below_conduction_band_eV": 1.19}, {"charges": "0/-1", "above_valence_band_eV": 0.06, "below_conduction_band_eV": 1.16}]}, "ground_state": {"method": "r²SCAN", "program": "our DFT code", "energy_above_hull_meV_per_atom": 27, "magnetic_order": "none"}, "notes_on_the_results": {"notes": ["Charges from +1 to −1 were calculated, in a supercell of 72 atoms whose images lie 10.4 Å apart. There, at one mean-value k-point, away from Γ, VASP relaxed eleven defect structures with PBEsol, and then, with r²SCAN, the best at each charge that the defect held. A relaxation stops, often at its first step in the second functional, once it is predicted to gain under 4 meV more in the first or 8 meV in the second, and that gain is counted. One that runs out of steps may have up to 50 meV left. The size correction (after Kumagai and Oba) uses a static permittivity of 23. Of three sites it is on the one that is lowest at a charge of −1, by 0.10 and 0.14 eV in PBEsol. Its other charges were started only there, and on another site its levels may differ. Of the four sites that Si has, only three were calculated.", "VASP then ran DD-RSH-CAM on three of the defect's structures and on the perfect cell, with the atoms held. Those are the states that were stable in r²SCAN or might become so, and the hybrid hasn't tested any other charge. The valence-band top is the perfect cell's highest level, moved by r²SCAN's step from its k-point to the true top, and the gap of 1.2 eV is DD-RSH-CAM's by our DFT code. These values leave out spin–orbit coupling, which narrows the ground state's gap by 0.12 eV. DD-RSH-CAM's share of exact exchange falls from 100% at short range to 6% at long range, which is the inverse of the crystal's electronic permittivity, and is half way between at 0.3 Å. Where a band edge is made of d levels whose shell isn't full, DD-RSH-CAM's gap can be far too wide: by 1 to 3 eV in the monoxides from MnO to NiO (Liu et al., 2020, J. Phys.: Condens. Matter 32, 015502). In our tests it is 0.7 eV too wide in TiO₂, whose shell is empty, and in LiCoO₂, whose cobalt has no moment, it is 6.5 eV where HSE06 gives 4.2. Our DFT code then ran each of VASP's DD-RSH-CAM supercells again, with its own PAW files, starting from VASP's spins, and sought no other spin. The hybrid's energies and forces, the potentials for its size corrections and the perfect cell's levels are all our DFT code's. VASP's runs give only the shapes and heights of the defect's orbitals, which decide whether a state counts, and the atoms' shares of the spin.", "As the Fermi level rises through the gap, the defect's charge goes from +1 to 0, then −1. (+1/0) lies 0.03 eV above the valence-band top and 1.19 eV below the conduction-band bottom. (0/−1) lies 0.06 eV above the valence-band top and 1.16 eV below the conduction-band bottom.", "Counting from the valence-band top, the study from r²SCAN's energies, in HSE06's gap of 1.4 eV, has (+1/0) at 0.12 eV; (0/−1) at 0.15 eV. That puts (+1/0) 1.31 eV and (0/−1) 1.29 eV below HSE06's conduction-band bottom.", "At a charge of −1, it has 4 Pt at 2.46 to 2.55 Å and 6 Ti at 2.88 to 2.94 Å, where Si had 4 Pt at 2.54 to 2.56 Å and 6 Ti at 2.94 to 2.99 Å. At a charge of 0, with one unpaired electron and 70% of the atoms' spin on four Ti, it has 3 Pt at 2.35 to 2.39 Å and 3 Ti at 2.68 to 2.73 Å, where Si had 4 Pt at 2.54 to 2.56 Å and 6 Ti at 2.94 to 2.99 Å (of which 3 Ti are now 3.20 to 3.27 Å away and 1 Pt is now 3.04 Å away), and lies 0.4 Å off the site. At a charge of +1, it has 3 Pt at 2.29 to 2.33 Å and 3 Ti at 2.63 to 2.67 Å, where Si had 4 Pt at 2.54 to 2.56 Å and 6 Ti at 2.94 to 2.99 Å (of which 3 Ti are now 3.36 to 3.44 Å away and 1 Pt is now 3.21 Å away), and lies 0.6 Å off the site.", "The charge 0 is stable by only 0.01 eV, which is within this method's error, so it may not be stable at all. The level (+1/0) lies so near the valence-band top that the charge +1 may not be stable.", "The remaining notes are on the crystal's structure and ground state.", "The ground state's band edges weren't searched for again with spin–orbit coupling, so its gap with that may be too wide."]}, "run_times": {"this_property": ["Our DFT code, r²SCAN DFPT permittivity and Born charges with their ground state (24 atoms, 60 k-points, further k-points of its own for the field's response): 2.5 min on 16 vCPUs (AMD EPYC).", "Our DFT code, RPA@r²SCAN dielectric matrix at one q-point with its ground state (24 atoms, 2 k-points, 1,830 empty bands, 150 eV screening cutoff): 63 s on 16 vCPUs (AMD EPYC).", "Our DFT code, DD-RSH-CAM single point (24 atoms, 48 k-points): 4.5 min on 32 vCPUs (Intel Xeon).", "Our DFT code, DD-RSH-CAM's screened stand-in single point with band energies (24 atoms, 48 k-points, bands at 1 k-point): 6.2 min on 32 vCPUs (AMD EPYC).", "Our DFT code, r²SCAN single point (24 atoms, 24 k-points): 27 s on 4 vCPUs (AMD EPYC).", "Our DFT code, HSE06 single point with band energies (24 atoms, 48 k-points, bands at 1 k-point): 5.6 min on 32 vCPUs (Intel Xeon).", "Our DFT code, r²SCAN single point with band energies (24 atoms, 48 k-points, bands at 4 k-points): 14 s on 16 vCPUs (AMD EPYC).", "Our DFT code, r²SCAN DFPT Γ-point phonons, permittivity and Born charges with their ground state (24 atoms, 60 k-points, further k-points of its own for the field's response): 6.5 min on 16 vCPUs (AMD EPYC).", "pydefect, finite-size charge corrections, 14 runs: 2 to 3 s each on 4 vCPUs (AMD EPYC), summing to 30 s.", "Our DFT code, DD-RSH-CAM single point of a supercell, 4 runs (72 atoms, 1 k-point): from 3.3 min to 14 min (spin-polarised) on 4 vCPUs (Intel Xeon), summing to 27 min.", "Its runs, timed or not, include those on the perfect crystal, and the semilocal search for the defect's structures."]}}